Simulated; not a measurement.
{"formula": "WTe2", "space_group": "P6_3/mmc", "property": "point defect", "of": {"defect": "Te on W's site"}, "method": {"name": "HSE06 supercell at one k-point, with the atoms held where r²SCAN+rVV10 left them after a search in PBEsol, and corrected for its size, with a higher spin's energy counted from its closed shell's by a second code", "program": "VASP 6.6.1, with our DFT code for the band gap and the permittivities, our DFT code for the step to the valence-band top, our DFT code for the energy of a higher spin against its closed shell, and pydefect 0.10.1 for the correction", "known_error": "This sort of defect wasn't checked systematically, but donors' levels deeper than 0.1 eV were 0.3 eV from measured ones on average, and anion vacancies' 0.5 eV. Any check of this hybrid's levels against measurement, here or in the notes, used r²SCAN's step from the supercell's highest filled level to the valence-band top. None was repeated with the hybrid's own step, which is used here. That step is calculated in our DFT code, and is taken to be the same in VASP. None of those checks against measurement had a state whose energy was counted from its closed shell's by a second code, as one is here."}, "notes": ["Charges from +2 to −2 were calculated, in a supercell of 54 atoms whose images lie 10.6 Å apart. There, at one mean-value k-point, away from Γ, VASP relaxed 23 defect structures with PBEsol, and then, with r²SCAN+rVV10, the best at each charge that the defect held. A relaxation stops, often at its first step in the second functional, once it is predicted to gain under 4 meV more in the first or 8 meV in the second, and that gain is counted. One that runs out of steps may have up to 50 meV left. The size correction (after Kumagai and Oba) uses a static permittivity of 8.3 to 18.5 by axis.", "Only the nearest neighbours are listed, so longer bonds may be left out.", "The remaining notes are on the crystal's structure and ground state.", "A real form can lie above another if it is made at high pressure or temperature. DFT can also misrank two forms, as r²SCAN puts rutile above anatase, and hcp Co above bcc.", "Without spin–orbit coupling, a narrow gap in r²SCAN+rVV10 of a compound of Sb, Te, Hg or Tl can be too wide as well as too narrow.", "With spin–orbit coupling a gap in r²SCAN+rVV10 is usually too narrow, so it needn't be nearer the real one than the gap without."], "caution": "Some of these results are doubtful; see the notes after them.", "values": {"host_band_gap_eV": 1.24, "stable_charges": [1, 0, -1, -2], "transition_levels": [{"charges": "+1/0", "above_valence_band_eV": 0.27, "below_conduction_band_eV": 0.97}, {"charges": "0/-1", "above_valence_band_eV": 0.77, "below_conduction_band_eV": 0.47}, {"charges": "-1/-2", "above_valence_band_eV": 0.88, "below_conduction_band_eV": 0.36}]}, "structure": {"cell": {"a": 3.539, "c": 14.212}, "sites": [["W", "2c", "1/3", "2/3", 0.25], ["Te", "4f", "1/3", "2/3", 0.6234]], "relaxed_in": "r²SCAN+rVV10", "starting_structure": "a calculated one from the Materials Project"}, "ground_state": {"method": "r²SCAN+rVV10", "program": "our DFT code", "energy_above_hull_meV_per_atom": 30, "magnetic_order": "none"}, "notes_on_the_results": {"notes": ["VASP then ran HSE06 on five of the defect's structures and on the perfect cell, with the atoms held. Those are the states that were stable in r²SCAN or might become so, and the hybrid hasn't tested any other charge. The valence-band top is the perfect cell's highest level, moved by HSE06's own step from its k-point to the true top, and the gap of 1.2 eV is HSE06's by our DFT code. These values leave out spin–orbit coupling, which narrows the ground state's gap by 0.19 eV. The step from the perfect cell's highest filled level to the valence-band top is 0.22 eV, by two HSE06 runs in our DFT code on r²SCAN+rVV10's structures: the perfect supercell at its one k-point, and the crystal's own cell on a k-mesh. Having only one k-point shifts that level, usually downwards through the exact exchange, and counting the step from it cancels that error.", "As the Fermi level rises through the gap, the defect's charge goes from +1 to 0, then −1, then −2. (+1/0) lies 0.27 eV above the valence-band top and 0.97 eV below the conduction-band bottom. (0/−1) lies 0.77 eV above the valence-band top and 0.47 eV below the conduction-band bottom. (−1/−2) lies 0.88 eV above the valence-band top and 0.36 eV below the conduction-band bottom.", "Counting from the valence-band top, the study from r²SCAN+rVV10's energies, in the same gap, has (+2/+1) at 0.10 eV; (+1/0) at 0.30 eV; (0/−1) at 0.75 eV; (−1/−2) at 0.87 eV.", "At a charge of +1, with one unpaired electron and 54% of the atoms' spin on two W and one Te, it has 5 Te at 2.80 to 3.14 Å and 2 W at 2.94 to 2.97 Å, where W had 6 Te at 2.72 Å (of which 1 Te is now 3.62 Å away), and lies 0.8 Å off the site. At a charge of 0, it has 6 Te at 2.83 to 3.31 Å and 2 W at 2.98 to 3.04 Å, where W had 6 Te at 2.72 Å, and lies 0.7 Å off the site. At a charge of −1, with one unpaired electron and 62% of the atoms' spin on two W, it has 6 Te at 2.80 to 3.14 Å and 2 W at 2.87 to 2.92 Å, where W had 6 Te at 2.72 Å, and lies 0.7 Å off the site. At a charge of −2, it has 6 Te at 2.80 to 3.14 Å and 2 W at 2.83 to 2.87 Å, where W had 6 Te at 2.72 Å, and lies 0.7 Å off the site.", "Where a closed shell's last filled and first empty orbitals lay close in energy and were at least partly localised, our DFT code relaxed it in r²SCAN+rVV10 both without spin and as a triplet. For the charge of +2, where they lay 0.24 eV apart, the triplet was then relaxed in VASP too, and there it lies no higher or lower than the closed shell. So the spin at +2 is unsure in r²SCAN+rVV10. For the charge of 0, where they lay 0.34 eV apart, the triplet lies 0.09 eV higher than the closed shell. So the spin at 0 is unsure in r²SCAN+rVV10. Our DFT code then ran HSE06 on both spins, each held at its own structure in r²SCAN+rVV10. The higher spin's energy is VASP's for the closed shell plus our DFT code's difference, and its atoms' spins are our DFT code's, by Hirshfeld's partition. In HSE06 the triplet at +2 is 0.01 eV lower than the closed shell, and takes its place. That is too near for HSE06 to settle the spin. At the closed shell's structure instead, the triplet lies 0.12 eV higher than the closed shell. In HSE06 the triplet at 0 is 0.05 eV higher than the closed shell. That is too near for HSE06 to settle the spin. No state with opposed spins and no net moment was sought.", "In r²SCAN another spin lay about as low at a charge of +1. The hybrid wasn't run with that spin, so such a charge may be more stable than it seems here.", "The charge −1 is stable by only 0.05 eV, which is within this method's error, so it may not be stable at all.", "The remaining notes are on the crystal's structure and ground state.", "The crystal lies 30 meV per atom above another structure of this formula, one from the Materials Project in space group Pmn2_1."]}, "run_times": {"this_property": ["Our DFT code, r²SCAN single point, 2 runs (6 atoms): 4 s (98 k-points) and 4 s (363 k-points) on 4 vCPUs (AMD EPYC 9R45).", "Our DFT code, r²SCAN single point with band energies, 4 runs (6 atoms): from 4 s (98 k-points, bands at 24 k-points) to 9 s (128 k-points, bands at 4 k-points) on 4 vCPUs, summing to 25 s.", "Our DFT code, HSE06 single point with band energies (6 atoms, 128 k-points, bands at 2 k-points): 77 s on 16 vCPUs (Intel Xeon).", "Our DFT code, r²SCAN DFPT Γ-point phonons, permittivity and Born charges with their ground state (6 atoms, 243 k-points, further k-points of its own for the field's response): 71 s on 4 vCPUs (AMD EPYC 9R45).", "pydefect, finite-size charge corrections, 30 runs: 2 to 4 s each on 4 vCPUs, summing to 67 s.", "Our DFT code, r²SCAN+rVV10 relaxation of a supercell's atoms, to compare its spins, 4 runs (54 atoms, 1 k-point): from 2.5 min (2 steps) to 9.6 min (spin-polarised, 4 steps) on 4 vCPUs (Intel Xeon), summing to 19 min.", "Our DFT code, HSE06 single point of a supercell, to compare its spins, 5 runs (54 atoms, 1 k-point): from 1.9 min to 17 min (spin-polarised) on 4 vCPUs (Intel Xeon), summing to 43 min.", "Our DFT code, HSE06 single point of the perfect supercell for the step to the valence-band top (54 atoms, 1 k-point): 17 s on 16 vCPUs (Intel Xeon).", "Our DFT code, HSE06 single point with band edges for the step to the valence-band top (6 atoms, 128 k-points): 6 s on 16 vCPUs (Intel Xeon).", "Its runs, timed or not, include those on the perfect crystal, and the semilocal search for the defect's structures."]}}